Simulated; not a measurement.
{"formula": "Ir2Si", "space_group": "Fm-3m", "property": "plasma frequency and Fermi velocity", "method": {"name": "r²SCAN", "program": "The DFT code and BoltzTraP2 26.3.1", "known_error": "In our tests on 28 metals, its plasma frequencies missed the measured ones by 13% in the median and were mostly too high, most of all in the magnets Fe and FeSn, at 1.7 and 2.6 times the measured."}, "notes": ["BoltzTraP2 interpolated the bands from 165 irreducible k-points. The sums over the Fermi surface are at 300 K, without spin–orbit coupling. The plasma frequency is Drude's, unscreened. All electrons are taken to have one mean free path λ, which isn't calculated. Correlations that make electrons heavier are left out."], "values": {"plasma_frequency_eV": 9.12, "rms_fermi_velocity_1e5_m_per_s": 7.74, "resistivity_times_mean_free_path_1e-16_ohm_m2": 5.19}, "structure": {"cell": {"a": 5.61}, "sites": [["Ir", "8c", 0.25, 0.25, 0.25], ["Si", "4a", 0, 0, 0]], "relaxed_in": "r²SCAN", "starting_structure": "a calculated one from the Alexandria database"}, "ground_state": {"method": "r²SCAN", "program": "dft", "energy_above_hull_meV_per_atom": 31, "magnetic_order": "none"}, "notes_on_the_results": {"notes": ["On their own k-mesh, these sums have 0.78 states per eV and atom at the Fermi level."]}, "run_times": {"this_property": ["r²SCAN single point with band energies, 3 runs (3 atoms, 1,024 k-points): from 7 s (bands at 72 k-points) to 10 s (bands at 320 k-points) on 4 vCPUs (AMD EPYC), summing to 26 s.", "BoltzTraP2, band interpolation and Boltzmann transport, 2 runs (3 atoms, 6 bands): 14 s (72 irreducible k-points) and 14 s (165 irreducible k-points) on 4 vCPUs (AMD EPYC).", "Together these used 3.6 vCPU-minutes."]}}